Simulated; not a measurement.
{"formula": "K2TiBr2Cl4", "space_group": "I4/mmm", "property": "effective masses", "method": {"name": "r²SCAN+rVV10 without spin–orbit coupling or phonons, as the bare bands' conductivity masses, averaged over each edge's carriers at 300 K", "program": "The DFT code and BoltzTraP2 26.3.1", "known_error": "In our tests against HSE06 with spin–orbit coupling, r²SCAN's mean masses were 8% off for the electrons of 12 semiconductors and 13% off for the holes of nine, which were mostly too light."}, "notes": ["A carrier's mass is the harmonic mean over directions.", "The distance to the next band is the least at one k-point, among the states within 0.1 eV of the edge.", "Spin–orbit coupling splits a degenerate valence top, and can make the holes' density-of-states mass lighter.", "Coordinates of k are in the reciprocal axes of the conventional cell.", "The remaining notes are on the crystal's structure and ground state.", "The gap of a halide in r²SCAN+rVV10 is typically 25 to 35% too narrow, by our tests."], "structure": {"cell": {"a": 6.918, "c": 10.13}, "sites": [["K", "4d", 0, 0.5, 0.25], ["Ti", "2a", 0, 0, 0], ["Br", "4e", 0, 0, 0.2493], ["Cl", "8h", 0.2384, 0.2384, 0]], "relaxed_in": "r²SCAN+rVV10", "starting_structure": "a calculated one from the Alexandria database"}, "values": {"electron_mass_mₑ": 2.7, "electron_masses_by_direction_mₑ": {"in the ab plane": 3.9, "along c": 1.7}, "electron_density_of_states_mass_mₑ": 7.7, "effective_density_of_conduction_states_at_300_K_per_cm3": 5.4e+20, "conduction_bottom_at": "zone-boundary point k = (0.5, 0.5, 0)", "distance_to_the_next_conduction_band_eV": 0.0, "hole_mass_mₑ": 1.5, "hole_masses_by_direction_mₑ": {"in the ab plane": 2.5, "along c": 0.83}, "hole_density_of_states_mass_mₑ": 4.0, "effective_density_of_valence_states_at_300_K_per_cm3": 2e+20, "valence_top_at": "Γ", "distance_to_the_next_valence_band_eV": 0.0}, "ground_state": {"method": "r²SCAN+rVV10", "program": "dft", "energy_above_hull_meV_per_atom": 5, "magnetic_order": "none"}, "notes_on_the_results": {"notes": ["Two bands meet at the valence top, to within 5 meV."]}, "run_times": {"this_property": ["r²SCAN+rVV10 single point with band energies, 2 runs (9 atoms, 75 k-points): 5 s (bands at 1 k-point) and 18 s (bands at 27 k-points) on 4 vCPUs (Intel Xeon).", "r²SCAN+rVV10 single point with band energies, 4 runs (9 atoms, 75 k-points): from 19 s (bands at 150 k-points) to 36 s (bands at 320 k-points) on 16 vCPUs (Intel Xeon), summing to 2.0 min.", "BoltzTraP2, band interpolation and Boltzmann transport (9 atoms, 9 bands, 409 irreducible k-points): 5 s on 4 vCPUs (AMD EPYC).", "Together these used 34 vCPU-minutes."]}}